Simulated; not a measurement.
{"formula": "Ag3SeF", "space_group": "P2_1/c", "property": "electric field gradients and quadrupole couplings", "method": {"name": "r²SCAN", "program": "dft", "known_error": "In our tests on 74 crystals, 83 quadrupole couplings of various elements lay typically 10% from the measured ones, and within 25% four times in five, though small ones can be far off."}, "notes": ["The gradients are for atoms at rest. Vzz is the tensor's principal value of largest size. A site's number counts its element's sites in the structure's order.", "The remaining notes are on the crystal's structure and ground state.", "r²SCAN puts Cu's and Ag's filled d levels too high, so such a compound's gap is typically 0.6 to 1.1 eV too narrow, and can close."], "caution": "Some of these results are doubtful; see the notes after them.", "values": {"sites": {"Ag1": {"Vzz_1e21_V_per_m2": 5.79, "asymmetry": 0.86, "Vzz_axis": "at 69° to its shortest bond (to F)"}, "Ag2": {"Vzz_1e21_V_per_m2": 5.57, "asymmetry": 1.0}, "Ag3": {"Vzz_1e21_V_per_m2": 7.05, "asymmetry": 0.58, "Vzz_axis": "at 81° to its shortest bond (to F)"}, "Se": {"Vzz_1e21_V_per_m2": 9.85, "asymmetry": 0.92}, "F": {"Vzz_1e21_V_per_m2": -2.66, "asymmetry": 0.79}}}, "structure": {"cell": {"a": 7.549, "b": 5.416, "c": 9.714, "beta": 115.87}, "sites": [["Ag", "4e", 0.0139, 0.0583, 0.3115], ["Ag", "4e", 0.2042, 0.6303, 0.5174], ["Ag", "4e", 0.3802, 0.1856, 0.8539], ["Se", "4e", 0.3272, 0.6864, 0.82], ["F", "4e", 0.1498, 0.2183, 0.5672]], "relaxed_in": "r²SCAN", "starting_structure": "a calculated one from the Alexandria database"}, "ground_state": {"method": "r²SCAN", "program": "dft", "energy_above_hull_meV_per_atom": 0, "magnetic_order": "none"}, "notes_on_the_results": {"notes": ["By Löwdin's projections, Ag1's d orbitals hold 9.87 electrons, and dxy + dx²−y² − (dxz + dyz)/2 − dz² is −0.01, with z along the axis of Vzz; Ag2's d orbitals hold 9.89 electrons, and dxy + dx²−y² − (dxz + dyz)/2 − dz² is −0.01, with z along the axis of Vzz; Ag3's d orbitals hold 9.91 electrons, and dxy + dx²−y² − (dxz + dyz)/2 − dz² is 0.00, with z along the axis of Vzz. These counts move charge from anions to cations, so they compare only between sites with like neighbours, and to about 0.03 electron. A positive imbalance makes Vzz more positive, but uneven p orbitals, which aren't counted, often outweigh it.", "Where the asymmetry is near 1, Vzz's sign and axis say little."]}, "run_times": {"this_property": ["r²SCAN single point with electric field gradients (20 atoms, 120 k-points): 15 s on 16 vCPUs (AMD EPYC).", "r²SCAN single point (20 atoms, 120 k-points): 25 s on 16 vCPUs (AMD EPYC).", "Together these used 11 vCPU-minutes."]}}